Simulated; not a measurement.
{"formula": "SrSc2Pd3", "space_group": "P4/mmm", "property": "electric field gradients and quadrupole couplings", "method": {"name": "r²SCAN", "program": "our DFT code", "known_error": "In our tests on 74 crystals, 83 quadrupole couplings of various elements lay typically 10% from the measured ones, and within 25% four times in five, though small ones can be far off."}, "notes": ["The gradients are for atoms at rest. Vzz is the tensor's principal value of largest size. A coupling is the size of eQVzz/h, for the isotope's tabulated quadrupole moment Q (Stone, IAEA, INDC(NDS)-0833, 2021). A site's number counts its element's sites in the structure's order."], "caution": "Some of these results are doubtful; see the notes after them.", "values": {"sites": {"Sr": {"Vzz_1e21_V_per_m2": -8.77, "asymmetry": 0.0, "isotope": "87Sr", "quadrupole_coupling_size_MHz": 64.7, "highest_NQR_line_MHz": 10.8}, "Sc": {"Vzz_1e21_V_per_m2": 1.19, "asymmetry": 0.0, "Vzz_axis": "along c", "isotope": "45Sc", "quadrupole_coupling_size_MHz": 6.34, "highest_NQR_line_MHz": 1.36}, "Pd1": {"Vzz_1e21_V_per_m2": -2.73, "asymmetry": 0.0, "isotope": "105Pd", "quadrupole_coupling_size_MHz": 43.6, "highest_NQR_line_MHz": 13.1}, "Pd2": {"Vzz_1e21_V_per_m2": -3.93, "asymmetry": 0.0, "isotope": "105Pd", "quadrupole_coupling_size_MHz": 62.8, "highest_NQR_line_MHz": 18.8}}}, "structure": {"cell": {"a": 3.382, "c": 10.594}, "sites": [["Sr", "1a", 0, 0, 0], ["Sc", "2g", 0, 0, 0.346], ["Pd", "1d", 0.5, 0.5, 0.5], ["Pd", "2h", 0.5, 0.5, 0.2149]], "relaxed_in": "r²SCAN", "starting_structure": "a calculated one from the Alexandria database"}, "ground_state": {"method": "r²SCAN", "program": "our DFT code", "energy_above_hull_meV_per_atom": 22, "magnetic_order": "none"}, "notes_on_the_results": {"notes": ["The gradient at Pd1 and Pd2 is what is left of large parts that cancel. In our repeats of gradients over 0.3 × 10²¹ V/m² that passed our other checks, our DFT code's and VASP's sizes differed by over a quarter at 3 of 36 sites of Pd and 12 of 55 of Pt.", "At Sr, Pd1 and Pd2, a coarser mesh of k-points may change the gradient by up to a quarter, or by 0.04 × 10²¹ V/m² where it is small."]}, "run_times": {"this_property": ["Our DFT code, r²SCAN single point with electric field gradients (6 atoms, 3,240 k-points): 13 s on 16 vCPUs (AMD EPYC).", "Our DFT code, r²SCAN single point with electric field gradients (6 atoms, 1,536 k-points): 21 s on 4 vCPUs (AMD EPYC).", "Together these used 4.9 vCPU-minutes."]}}